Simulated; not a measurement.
{"formula": "GdZnAlGe2", "space_group": "P3m1", "property": "relaxed structure and formation energy", "method": {"name": "r²SCAN", "program": "dft", "known_error": "On alloys and other crystals with few anions or none in our tests, it missed measured formation enthalpies by 0.05 eV per atom and volumes by 1.5% on average. Its competing phases and elements may have used any of our builds. Put on one zero, their energies agreed within 0.13 meV per atom in nine of ten, but about one magnetic run in fifty ended in another state."}, "notes": ["A learned potential took the relaxation's first steps, and DFT finished it. No distortion of lower symmetry was looked for, except any that an order of spins or orbitals brings, so the crystal may be unstable against one.", "The hull is built from a list of measured and predicted phases of these elements, in the same method. Most of those were relaxed by a learned potential and then loosely by DFT, which in a few left the potential's cell as it was.", "The states at the Fermi level are averaged over about 0.1 eV.", "A label such as Ge1 counts that element's sites, in the structure's order.", "Our list of phases has no other structure of this formula, so none was compared.", "The relaxed crystal is itself among the listed phases, one from the Materials Project.", "r²SCAN can choose the wrong magnetic order in a metal."], "caution": "Some of these results are doubtful; see the notes after them.", "structure": {"cell": {"a": 4.173, "c": 6.869}, "sites": [["Gd", "1a", 0, 0, 0], ["Zn", "1b", "1/3", "2/3", 0.3469], ["Al", "1c", "2/3", "1/3", 0.6175], ["Ge", "1b", "1/3", "2/3", 0.7393], ["Ge", "1c", "2/3", "1/3", 0.2478]], "relaxed_in": "r²SCAN", "before_relaxation": {"source": "a calculated one from the Materials Project", "space_group": "P3m1", "cell": {"a": 4.216, "c": 6.866}, "sites": [["Gd", "1a", 0, 0, 0], ["Zn", "1b", "1/3", "2/3", 0.3442], ["Al", "1c", "2/3", "1/3", 0.6186], ["Ge", "1b", "1/3", "2/3", 0.7413], ["Ge", "1c", "2/3", "1/3", 0.2446]]}}, "values": {"formation_energy_eV_per_atom": -0.505, "energy_above_hull_meV_per_atom": 0, "cohesive_energy_eV_per_atom": 3.87, "band_gap_eV": 0.0, "states_at_fermi_level_per_eV_per_atom": 0.12, "unenhanced_sommerfeld_coefficient_mJ_per_K2_per_mol_of_atoms": 0.29, "density_g_per_cm3": 6.33, "volume_Å3_per_atom": 20.72, "magnetic_order": "antiferromagnetic", "kind_of_order_is_decided_in_this_method": false, "net_moment_μB_per_formula_unit": 0.0, "dimensions_of_bonding": 3, "is_polar": true, "nearest_neighbours_Å": {"Zn–Ge": 2.5, "Al–Ge": 2.54, "Gd–Ge": 2.95}, "neighbours": {"Gd": "6 Ge (3 at 2.95 and 3 at 3.00 Å) and 3 Zn at 3.39 Å", "Zn": "4 Ge (3 at 2.50 and 1 at 2.70 Å), 3 Al at 3.04 Å and 3 Gd at 3.39 Å", "Al": "4 Ge (1 at 2.54 and 3 at 2.55 Å) and 3 Zn at 3.04 Å", "Ge1": "3 Al at 2.55 Å, 1 Zn at 2.70 Å and 3 Gd at 3.00 Å", "Ge2": "3 Zn at 2.50 Å, 1 Al at 2.54 Å and 3 Gd at 2.95 Å"}, "shortest_distances_of_other_pairs_Å": {"Gd–Al": 3.56}, "lowest_mixture_of_other_formulas": [{"formula": "GdAl2Ge2", "space_group": "P-3m1", "share_of_atoms": 0.5, "formation_energy_eV_per_atom": -0.479, "structure_is_from": "the Materials Project"}, {"formula": "Gd2Zn6Ge3", "space_group": "P-62m", "share_of_atoms": 0.236, "formation_energy_eV_per_atom": -0.437, "structure_is_from": "the Materials Project"}, {"formula": "Gd4Zn5Ge6", "space_group": "Cmc2_1", "share_of_atoms": 0.214, "formation_energy_eV_per_atom": -0.619}, {"formula": "Ge", "share_of_atoms": 0.05}], "energy_above_that_mixture_meV_per_atom": -29}, "notes_on_the_results": {"notes": ["The formation energy is relative to ferromagnetic hcp Gd, hcp Zn, fcc Al and diamond Ge.", "The magnetic order is undecided, since the lowest states are too close to rank with confidence.", "It has no gap, as the valence and conduction bands overlap, by at least 0.69 eV."]}, "run_times": {"relaxation_and_ground_state": ["r²SCAN single point, 8 runs (spin-polarised): from 13 s (5 atoms, 144 k-points) to 50 s (5 atoms, 972 k-points) on 4 vCPUs (Intel Xeon), summing to 3.9 min.", "r²SCAN single point, 5 runs (spin-polarised): from 17 s (10 atoms, 250 k-points, light settings) to 51 s (20 atoms, 144 k-points, light settings) on 16 vCPUs (Intel Xeon), summing to 2.3 min.", "r²SCAN relaxation (5 atoms, 450 k-points, spin-polarised, 5 steps): 14 s on 16 vCPUs (Intel Xeon).", "r²SCAN single point with band energies, 3 runs (10 atoms, 588 k-points, spin-polarised): from 17 s (bands at 11 k-points) to 1.8 min (bands at 449 k-points) on 16 vCPUs (Intel Xeon), summing to 2.6 min.", "Together these used 97 vCPU-minutes."]}}